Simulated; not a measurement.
{"formula": "Ba3V2O8", "space_group": "R-3m", "property": "the electronic and static permittivities, Born charges and optical vibrations at Γ", "method": {"name": "the dielectric response, starting from the crystal as relaxed in PBE", "program": "our DFT code", "run_in": "PBE", "as_run": ["Our DFT code calculated the response to a field and the vibrations at Γ by perturbation theory in PBE, for the relaxed crystal."], "by_quantity": ["birefringence: PBE, of the electrons alone, at long wavelengths; in size", "refractive index: PBE, of the electrons alone, at long wavelengths"], "in_general": "Perturbation theory gives the electronic permittivity and, except in most magnets, the Born charges. Where it can't take the ground state's functional, another stands in. Harmonic vibrations give the ions' part. Against measurements, r²SCAN's electronic permittivity was typically 5% off (HSE06's 2%), at worst 31% high or 66% low, and the top frequency 3%. Across 120 crystals, r²SCAN's static permittivity was typically 4% off below 20, and 21% above. Our DFT code gives the electrons' response and force constants. A repeat uses VASP. Our own scripts take slopes where runs give only forces or Berry phases, impose symmetry and sum rules, find the modes, and apply Gonze and Lee's formulas."}, "notes": ["Our DFT code calculated the response to a field and the vibrations at Γ by perturbation theory in PBE, for the relaxed crystal."], "values": {"electronic_permittivity": 3.86, "static_permittivity": 26.5, "refractive_index": 1.964, "birefringence": 0.009, "lowest_optical_vibration_at_Γ_in_cm⁻¹": 32, "highest_vibration_at_Γ_without_the_longitudinal_shift_in_cm⁻¹": 841, "highest_vibration_at_Γ_with_the_longitudinal_shift_in_cm⁻¹": 902}, "structure": {"cell": {"a": 5.855, "c": 21.412}, "sites": [["Ba", "3a", 0, 0, 0], ["Ba", "6c", 0, 0, 0.2054], ["V", "6c", 0, 0, 0.4071], ["O", "6c", 0, 0, 0.3273], ["O", "18h", 0.1607, 0.8393, 0.566]], "relaxed_in": "PBE", "starting_structure": "a measured one from the Crystallography Open Database"}, "notes_on_the_results": {"notes": ["Electronic permittivity ε∞, with the ions held: 3.85 in the plane of a and b and 3.88 along c, with a mean of 3.86. Well below the gap and above the vibrations, the mean gives a refractive index of 1.964, and the birefringence is 0.009, with the higher index for a field along c.", "Born charges in e, as means over directions: Ba1 +2.78 (principal values +2.46, +2.94 and +2.94), Ba2 +3.07 (principal values +2.84, +2.84 and +3.54), V +3.26, O1 −1.80 (principal values −3.51, −0.94 and −0.94), O2 −1.97 (principal values −3.32, −1.31 and −1.29).", "Static permittivity, with the ions free and the cell held: 33.8 in the plane of a and b and 11.9 along c, with a mean of 26.5. Of the 22.7 that the ions add to the mean, 9.93 comes from the vibration at 32 cm⁻¹ (kinetic energy 68% Ba and 30% O), 8.46 from that at 86 cm⁻¹ (50% Ba, 36% O and 14% V) and 2.28 from that at 146 cm⁻¹ (37% Ba, 34% O and 29% V). The polar vibrations' mean frequency, weighted by what each adds and taken over inverse squares, is 46 cm⁻¹.", "Optical vibrations at Γ, without the longitudinal shift, run from 32 to 841 cm⁻¹, and number 36. The lowest one's kinetic energy is 68% Ba and 30% O, and the highest one's 92% O. With the field that a long polar wave brings, the highest frequency in any direction is 902 cm⁻¹, and that vibration's kinetic energy is 73% O and 27% V."]}, "run_times": {"this_calculation": ["Our DFT code, PBE DFPT Γ-point phonons, permittivity and Born charges with their ground state (13 atoms, 50 k-points): 38 s on 16 vCPUs (AMD EPYC)."]}}